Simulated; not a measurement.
{"material": "amorphous Ta₆₃Ti₃₇ oxide", "family": "optical oxide films and glasses", "design": {"base": "Ta", "second": "Ti", "second_percent": 37, "third": null, "third_percent": 0, "fourth": null, "fourth_percent": 0}, "nominal_atomic_percent": {"O": 69.83, "Ta": 19.0, "Ti": 11.16}, "method": "One cell of this glass, which learned potentials quenched from the melt and DFT then relaxed. One cell's values scatter about the glass's. Springs kept the hot anions from pairing. So fast a quench leaves more disorder than a real glass has, and the composition may really crystallise or unmix. VASP then calculated the cells in r²SCAN+rVV10 at one k-point, without spin. A cell counts as relaxed if no force is over 0.15 eV/Å. A learned potential proposes how the ions follow a strain or a field, and directions in which it slides are pinned. That can leave one cell's modulus a fifth too high. The moduli are Voigt's averages, an upper bound. Neighbours are counted within 1.32 times the cation's usual distance to its three nearest anions, and their means are over the cations. The mean bond length averages each kind of bond's median. The formation energy is from the elements' crystals and molecules, whose runs had their own cutoff and k-meshes, with no correction. The electrons' responses are plain r²SCAN's. The spectrum is of independent electrons on a finer mesh, with the empty bands raised by HSE06's shift. Tauc's line is fitted where α is 30,000 to 200,000 per cm, and no gap is given where it ends well below the cells' lowest transitions. The index is at 633 nm, from ε∞ in a finite field, with that spectrum's dispersion.", "check_against_measurements": {"summary": "Against measurements on dense films and bulk glasses of oxides and oxynitrides, this method's mean error, and its root-mean-square error in a change, were: density 1% low and 5% (45 cases); Young's modulus 18% low and 21% (29 cases); index 1% high and 3% (34 cases); dielectric constant κ 3% low and 37% (76 cases); Tauc gap 13% low and 23% (31 cases, and 1 with no value). Over amorphous materials of all sorts, they were 1% high and 2% for 50 bond lengths, and 1% high and 13% for 53 coordination numbers. No formation energy or thermal conductivity was compared.", "properties": {"density": {"bar": "met", "least_change_taken_as_resolved": "12%"}, "Young's modulus": {"bar": "missed, with an error in a change of 21% (23% among films), against a bar of 11% and 64% for predicting no change", "least_change_taken_as_resolved": "26%"}, "refractive index": {"bar": "missed, with an error in a change of 4.1% among films, against a bar of 3.5% and 19% for predicting no change", "least_change_taken_as_resolved": "7%"}, "dielectric constant κ": {"bar": "missed, with an error in a change of 37% (45% among films), against a bar of 15% and 90% for predicting no change", "least_change_taken_as_resolved": "57%"}, "Tauc gap": {"bar": "missed, with an error in a change of 23%, against a bar of 9% and 39% for predicting no change", "least_change_taken_as_resolved": "26%"}, "mean bond length": {"bar": "missed, with an error in a change of 2.7% among films, against a bar of 2% and 22% for predicting no change", "least_change_taken_as_resolved": "4%"}, "mean coordination number": {"bar": "missed, with an error in a change of 13% (15% among films), against a bar of 10% and 69% for predicting no change", "least_change_taken_as_resolved": "17%"}}}, "atoms_in_the_cell": {"O": 67, "Ta": 18, "Ti": 11}, "density_g_per_cm3": 6.609, "youngs_modulus_gpa": 87.359, "mean_coordination": 5.655, "mean_bond_length_angstrom": 1.944, "formation_energy_ev_per_atom": -3.106, "static_dielectric_constant": 23.531, "refractive_index": 2.236, "tauc_gap_ev": 4.093, "bulk_modulus_gpa": 88.122, "shear_modulus_gpa": 32.724, "electronic_dielectric_constant": 4.754, "hse06_gap_between_levels_at_gamma_ev": 4.07, "failures": [], "structure_from_the_learned_potential": {"cubic_cell_side_angstrom": 10.699, "positions_angstrom": {"O": [[6.388, 6.958, 5.223], [9.167, 3.318, 0.134], [2.638, 0.667, 2.521], [2.783, 8.694, 2.514], [10.535, 9.495, 1.322], [10.173, 3.135, 3.972], [6.515, 5.354, 7.985], [4.685, 1.667, 8.703], [6.742, 1.185, 1.131], [2.98, 7.334, 6.675], [2.777, 9.542, 0.115], [6.058, 1.781, 3.819], [3.991, 1.073, 4.989], [2.748, 0.621, 7.348], [7.522, 9.364, 1.098], [9.135, 0.828, 2.23], [9.422, 8.511, 3.397], [5.156, 10.351, 2.939], [4.392, 5.308, 5.497], [4.731, 9.265, 5.099], [8.406, 3.626, 5.921], [4.755, 9.72, 8.621], [6.755, 7.791, 9.556], [10.532, 4.661, 2.005], [1.249, 7.278, 0.621], [5.903, 5.902, 0.201], [7.307, 2.755, 8.809], [5.921, 3.309, 0.301], [7.4, 9.399, 4.368], [9.121, 1.62, 7.492], [7.883, 9.445, 7.25], [5.429, 7.584, 7.5], [4.006, 2.812, 1.73], [0.57, 3.035, 8.899], [2.058, 9.216, 8.515], [8.074, 0.954, 4.896], [0.704, 6.844, 3.235], [8.928, 7.014, 0.901], [3.563, 5.963, 1.56], [9.308, 9.235, 9.722], [2.373, 1.412, 10.061], [7.92, 3.395, 2.506], [2.124, 4.599, 3.787], [9.073, 5.858, 3.945], [3.571, 7.199, 9.632], [5.364, 4.527, 2.725], [4.715, 0.39, 0.076], [9.175, 4.611, 8.231], [2.5, 3.822, 0.149], [5.704, 3.106, 6.511], [3.925, 7.133, 3.911], [0.308, 5.242, 5.827], [4.241, 4.696, 9.36], [7.11, 0.063, 9.304], [0.709, 2.139, 1.497], [1.95, 9.852, 5.027], [10.657, 10.158, 7.309], [9.48, 0.989, 9.927], [8.816, 7.027, 6.225], [3.062, 3.218, 7.238], [5.879, 0.484, 6.616], [6.985, 7.061, 2.704], [1.722, 5.46, 8.461], [0.634, 2.017, 6.187], [10.405, 0.311, 4.716], [5.164, 8.368, 0.999], [0.237, 7.35, 7.997]], "Ta": [[3.234, 10.056, 3.706], [9.761, 2.95, 1.883], [3.875, 5.314, 3.764], [4.303, 4.475, 0.603], [6.163, 1.621, 9.888], [7.99, 7.34, 4.41], [2.308, 3.82, 8.864], [6.214, 2.798, 2.306], [3.093, 7.848, 0.781], [9.086, 10.459, 8.281], [3.209, 10.568, 9.217], [4.294, 1.83, 6.695], [0.229, 5.122, 3.86], [10.001, 6.009, 7.188], [10.475, 7.663, 1.763], [6.087, 0.075, 4.823], [6.98, 7.365, 0.902], [9.517, 2.118, 5.526]], "Ti": [[9.132, 10.329, 0.49], [6.357, 9.026, 8.243], [4.592, 7.352, 5.667], [5.751, 10.157, 1.267], [9.084, 10.399, 3.713], [9.498, 2.88, 9.108], [7.158, 3.823, 7.284], [2.153, 7.435, 8.219], [5.427, 6.345, 8.975], [2.448, 1.893, 1.128], [1.179, 0.272, 6.271]]}}, "structure_relaxed_by_dft": {"cubic_cell_side_angstrom": 10.685, "positions_angstrom": {"O": [[6.366, 6.947, 5.218], [9.122, 3.294, 0.144], [2.674, 0.655, 2.523], [2.8, 8.686, 2.505], [10.543, 9.462, 1.329], [10.179, 3.13, 3.962], [6.51, 5.352, 8.009], [4.678, 1.671, 8.683], [6.734, 1.191, 1.122], [2.952, 7.327, 6.683], [2.758, 9.553, 0.116], [6.055, 1.776, 3.822], [3.957, 1.07, 4.978], [2.76, 0.605, 7.334], [7.507, 9.352, 1.092], [9.128, 0.82, 2.222], [9.416, 8.483, 3.388], [5.181, 10.323, 2.936], [4.386, 5.304, 5.485], [4.732, 9.256, 5.082], [8.412, 3.629, 5.914], [4.752, 9.72, 8.633], [6.73, 7.806, 9.543], [10.525, 4.667, 1.983], [1.248, 7.264, 0.602], [5.882, 5.904, 0.197], [7.298, 2.763, 8.777], [5.922, 3.322, 0.291], [7.417, 9.359, 4.377], [9.109, 1.615, 7.48], [7.873, 9.432, 7.225], [5.408, 7.576, 7.494], [4.012, 2.813, 1.735], [0.554, 3.015, 8.904], [2.04, 9.221, 8.514], [8.083, 0.927, 4.898], [0.748, 6.838, 3.231], [8.918, 6.977, 0.867], [3.561, 5.973, 1.582], [9.303, 9.204, 9.708], [2.376, 1.462, 10.027], [7.919, 3.396, 2.523], [2.133, 4.567, 3.779], [9.084, 5.856, 3.915], [3.556, 7.194, 9.614], [5.37, 4.539, 2.703], [4.7, 0.427, 0.082], [9.172, 4.599, 8.242], [2.484, 3.841, 0.175], [5.684, 3.131, 6.488], [3.853, 7.14, 3.944], [0.308, 5.23, 5.817], [4.213, 4.705, 9.346], [7.107, 0.077, 9.274], [0.712, 2.117, 1.494], [1.951, 9.794, 5.025], [10.652, 10.142, 7.289], [9.473, 0.969, 9.911], [8.808, 6.961, 6.218], [3.037, 3.217, 7.243], [5.853, 0.493, 6.605], [6.979, 7.066, 2.695], [1.626, 5.446, 8.435], [0.643, 2.003, 6.183], [10.421, 0.312, 4.691], [5.145, 8.364, 0.979], [0.211, 7.404, 7.984]], "Ta": [[3.262, 10.029, 3.733], [9.752, 2.951, 1.89], [3.859, 5.316, 3.73], [4.299, 4.479, 0.61], [6.164, 1.64, 9.873], [7.978, 7.328, 4.418], [2.282, 3.822, 8.877], [6.212, 2.791, 2.3], [3.089, 7.851, 0.786], [9.08, 10.436, 8.266], [3.207, 10.583, 9.215], [4.275, 1.843, 6.686], [0.232, 5.112, 3.858], [10.025, 5.988, 7.212], [10.467, 7.619, 1.768], [6.099, 0.067, 4.815], [6.995, 7.349, 0.885], [9.514, 2.114, 5.525]], "Ti": [[9.149, 10.299, 0.486], [6.34, 9.026, 8.215], [4.56, 7.294, 5.68], [5.738, 10.132, 1.252], [9.1, 10.369, 3.7], [9.467, 2.876, 9.101], [7.136, 3.84, 7.255], [2.115, 7.446, 8.228], [5.396, 6.355, 8.969], [2.454, 1.878, 1.138], [1.199, 0.256, 6.259]]}}, "run_times": ["melt and quench on the learned potential PET-MAD-S 1.6 (with VASP's single points, to correct its pressure), 5 runs (96 to 103 atoms): 6,305 to 7,083 s each on 4 vCPUs (Intel Xeon).", "r²SCAN+rVV10 relaxation in VASP, 6 runs (96 to 103 atoms): 737 to 2,125 s each on 16 vCPUs (AMD EPYC).", "r²SCAN response to a field in VASP, 4 runs (96 to 103 atoms): 1,374 to 3,543 s each on 16 vCPUs (AMD EPYC, Intel Xeon).", "r²SCAN+rVV10 force constants in VASP, 4 runs (96 to 103 atoms): 608 to 1,209 s each on 16 vCPUs (AMD EPYC).", "r²SCAN+rVV10 elastic constants in VASP, 6 runs (96 to 103 atoms): 835 to 1,328 s each on 16 vCPUs (AMD EPYC, Intel Xeon).", "HSE06 levels in VASP, 4 runs (96 to 103 atoms): 181 to 357 s each on 16 vCPUs (AMD EPYC).", "r²SCAN optical spectrum in VASP, 4 runs (96 to 103 atoms): 520 to 1,040 s each on 16 vCPUs (AMD EPYC).", "r²SCAN response to a field in VASP (again, by damped steps, as the Born charges had missed their sum rule) (103 atoms): 3,662 s on 16 vCPUs (AMD EPYC).", "melt and quench on the learned potential PET-MAD-S 1.6 (96 atoms): 4,000 s on 4 vCPUs (Intel Xeon)."]}